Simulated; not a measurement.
{"material": "Pm-3m TbHg(111) on P-3m1 PdTe₂(0001)", "family": "joints between two conductors", "design": {"substrate": "PdTe2", "film": "TbHg", "fit": 1}, "method": "One abrupt interface between two stoichiometric slabs in vacuum, at 0 K, with the film strained to the substrate. Indices are on the axes of each space group's standard setting. Each crystal was relaxed beforehand in r²SCAN+rVV10 in VASP. The learned potential PET-MAD ranked its faces and endings, and with D3 chose the arrangement, and but for magnetic metals and some other magnets set the film's thinning and inner displacements and each slab's far face, which DFT holds as they are. r²SCAN+rVV10 in our DFT code (PAW, 480 eV, dipole correction) relaxed up to 6 Å on each side of the interface, and the same atoms of each slab alone, for up to three pairs of endings. The values are those of the pair with the highest work of separation less the cost of its two cuts, which is the potential's less what the bare slabs gain in DFT.", "check_against_measurements": {"summary": "The works were compared with published values for 30 pairs. The 6 pairs of solid elements, whose values rest on estimated surface energies, were 0.27 J/m² off (root mean square), but the 24 of a metal on a carbide, nitride or boride, mostly measured as liquid drops and then raised by 28% (the median by which the solid metals' calculated surface energies exceed their liquids' measured surface tensions), were 1.3 J/m² too high on average, and their differences hardly beat predicting none (1.15 against 1.26 J/m²). The work functions of 41 faces, nearly all of elements, were 0.31 eV off, and 0.11 eV too low on average. Works between other compounds, and the distance, are unchecked. About a fifth of the library was added after this comparison: most of its magnets, ordered alloys and semimetals, every crystal of over 24 atoms, and those with Pr, Nd or a noble gas.", "properties": {"work of separation": {"bar": "missed, with an error in a change of 1.18 J/m², against a bar of 0.45 and 1.44 for predicting no change", "least_change_taken_as_resolved": "1.45 J/m²"}, "contact potential": {"bar": "missed, with an error in a change of 0.41 eV, against a bar of 0.30 and 0.82 for predicting no change", "least_change_taken_as_resolved": "0.45 eV"}}}, "known_limit": "Where our DFT code holds a lanthanide's 4f shell in the core, it uses pslibrary's PAW files with an added f projector. That projector was set by agreement with VASP, so a repeat in VASP isn't wholly independent.", "warnings": ["The 4f electrons of Tb are held in the core, as for a trivalent atom, by pslibrary's PAW files with an added f projector that was set by agreement with VASP.", "Nothing tests how far the two crystals would react in time, or whether this interface could be grown. Other faces, endings or oxygen contents can give very different values."], "caution": "Some of these results are doubtful; see the notes after them.", "substrate": {"formula": "PdTe2", "space_group": "P-3m1", "lattice_lengths_A": [4.056, 4.056, 5.169], "face": "(0001)", "cells_in_the_ending": 1, "outer_planes_before_relaxing": "Te, Pd at 1.4 Å, Te at 2.7 Å", "on_the_relaxed_bare_face": "each element's outermost atom lies at a depth of 0.0 Å for Te and 1.4 Å for Pd", "bare_work_function_eV": 4.88}, "film": {"formula": "TbHg", "space_group": "Pm-3m", "lattice_lengths_A": [3.695, 3.695, 3.695], "face": "(111)", "cells_in_the_ending": 1, "outer_planes_before_relaxing": "Tb, Hg at 1.1 Å, Tb at 2.1 Å", "on_the_relaxed_bare_face": "each element's outermost atom lies at a depth of 0.0 Å for Tb and 0.6 Å for Hg", "note": "The lattice lengths are the unstrained crystal's, and the bare levels the strained film's.", "bare_work_function_eV": 2.83}, "fit": "4 cells of TbHg(111) on 7 of PdTe₂(0001), with [1-10] along [5-4-10], in 99.7 Å² and 111 atoms; the film is strained by +2.7% and +2.7% in the plane and −1.4% along its normal", "values": {"work_of_separation_J_per_m2": 2.37, "shortest_distance_across_A": 2.88, "contact_potential_eV": -2.05}, "standard_errors": {}, "definitions": {"work_of_separation_J_per_m2": "The energy to part the interface into two relaxed slabs, with the film still strained.", "shortest_distance_across_A": "The shortest distance between an atom of the substrate and one of the film.", "contact_potential_eV": "The film's work function less the substrate's, on the bare faces that join."}, "search": ["the learned potential PET-MAD, with D3's dispersion, relaxed 32 placings of 2 pairs of endings, and has a work of separation of 2.38 J/m² for this one", "PdTe₂ ends, before relaxing and in one cell of its face, in Te, Pd at 1.4 Å, Te at 2.7 Å", "TbHg ends, before relaxing and in one cell of its face, in Tb, Hg at 1.1 Å, Tb at 2.1 Å", "the potential has no spin, and was given Y in place of Tb"], "other_endings": ["in the same DFT with TbHg ending in Hg, Tb at 1.1 Å, Hg at 2.1 Å, which ranks 0.64 J/m² behind: contact potential −1.16 eV and work of separation 1.74 J/m², with a bare work function of 3.72 eV for TbHg and Tb–Te nearest across (its joined cell's furthest atom, of Tb, moved 1.37 Å; less sure, for a rearranged joined cell)"], "bonding": "shortest distance across 2.88 Å (Tb–Te, the film's atom first); contacts within 1.17 times their covalent radii and 0.7 Å of both atoms' shortest: Tb–Te 21.1 per nm² at 2.88–3.34 Å, Hg–Te 4.0 per nm² at 2.91–3.11 Å, Tb–Pd 7.0 per nm² at 3.03–3.61 Å", "structure": {"cell_A": [[-2.028, 10.537, 0.0], [-8.111, -7.025, 0.0], [0.0, 0.0, 40.32]], "symbols": "Te Pd Te Te Pd Te Te Pd Te Te Pd Te Te Pd Te Te Pd Te Te Pd Te Te Pd Te Te Pd Te Te Pd Te Te Pd Te Te Pd Te Te Pd Te Te Pd Te Te Pd Te Te Pd Te Te Pd Te Te Pd Te Te Pd Te Te Pd Te Te Pd Te Hg Tb Hg Tb Hg Tb Hg Tb Hg Tb Hg Tb Hg Tb Hg Tb Hg Tb Hg Tb Hg Tb Hg Tb Hg Tb Hg Tb Hg Tb Hg Tb Hg Tb Hg Tb Hg Tb Hg Tb Hg Tb Hg Tb Hg Tb Hg Tb", "substrate_atoms": 63, "positions_from_the_learned_potential_A": [[-4.06, -2.34, 7.03], [-6.09, -3.51, 8.4], [-6.09, -1.17, 9.74], [-4.06, -2.34, 12.2], [-6.08, -3.51, 13.57], [-6.08, -1.17, 14.94], [-4.12, -2.42, 17.16], [-6.02, -3.6, 18.65], [-6.11, -1.19, 19.75], [-6.09, 1.17, 7.03], [-8.11, -0.0, 8.4], [-8.11, 2.34, 9.74], [-6.08, 1.17, 12.2], [-8.11, -0.0, 13.57], [-8.11, 2.34, 14.94], [-6.02, 1.33, 17.35], [-8.12, -0.03, 18.55], [-8.85, 1.33, 20.92], [-2.03, 1.17, 7.03], [-4.06, -0.0, 8.4], [-4.06, 2.34, 9.74], [-2.03, 1.17, 12.2], [-4.06, -0.0, 13.57], [-4.06, 2.34, 14.94], [-2.02, 1.43, 17.71], [-4.04, -0.02, 18.65], [-4.81, 1.86, 20.92], [-4.06, 4.68, 7.03], [-6.09, 3.51, 8.4], [-6.09, 5.85, 9.74], [-4.06, 4.68, 12.2], [-6.08, 3.51, 13.57], [-6.08, 5.85, 14.94], [-4.03, 4.74, 17.4], [-5.94, 3.53, 18.87], [-5.76, 5.86, 20.86], [-8.11, 4.68, 7.03], [-0.0, -0.0, 8.4], [-8.11, -4.68, 9.74], [-8.11, 4.68, 12.2], [0.0, 0.0, 13.57], [-8.11, -4.68, 14.94], [-8.0, 4.51, 17.46], [-2.02, 10.36, 18.73], [-7.09, -5.43, 20.45], [-8.11, -2.34, 7.03], [-2.03, 3.51, 8.4], [-2.03, 5.85, 9.74], [-8.11, -2.34, 12.2], [-2.03, 3.51, 13.57], [-2.03, 5.85, 14.94], [-8.1, -2.35, 17.25], [-2.0, 3.91, 18.8], [-1.02, 4.44, 21.23], [-2.03, 8.2, 7.03], [-4.06, 7.02, 8.4], [-2.03, -1.17, 9.74], [-2.03, 8.2, 12.2], [-4.06, 7.02, 13.57], [-2.03, -1.17, 14.94], [-2.02, 8.13, 17.29], [-4.09, 7.04, 18.61], [-2.12, -1.3, 20.21], [-5.93, 5.82, 33.29], [-3.9, 3.47, 32.38], [-6.95, 2.89, 31.53], [-5.94, 5.81, 30.34], [-3.91, 3.48, 29.29], [-6.95, 2.89, 28.29], [-5.94, 5.81, 27.24], [-3.95, 3.4, 26.22], [-6.97, 2.88, 25.07], [-5.76, 5.9, 24.14], [-3.91, 3.56, 23.28], [-7.1, 3.4, 21.92], [-4.92, 0.55, 33.29], [-2.89, -1.8, 32.38], [-5.94, -2.38, 31.53], [-4.93, 0.54, 30.34], [-2.9, -1.79, 29.29], [-5.94, -2.38, 28.29], [-4.92, 0.54, 27.24], [-2.92, -1.71, 26.15], [-5.9, -2.44, 25.14], [-4.93, 0.59, 23.82], [-2.92, -1.72, 23.15], [-6.07, -2.98, 21.98], [-1.88, 9.33, 33.29], [-7.96, -0.04, 32.38], [-2.89, 6.4, 31.53], [-1.88, 9.32, 30.34], [-7.97, -0.04, 29.29], [-2.89, 6.4, 28.29], [-1.88, 9.32, 27.24], [-7.89, -0.02, 26.22], [-2.82, 6.52, 25.06], [-1.88, 9.22, 23.97], [-7.88, -0.16, 23.28], [-3.0, 6.59, 21.53], [-0.86, 4.06, 33.29], [-6.95, -5.31, 32.38], [-1.88, 1.14, 31.53], [-0.87, 4.05, 30.34], [-6.95, -5.3, 29.29], [-1.88, 1.13, 28.29], [-0.87, 4.06, 27.24], [-6.94, -5.34, 26.24], [-1.95, 1.07, 24.81], [-1.0, 4.08, 24.23], [-7.25, -5.42, 23.42], [-1.9, 1.57, 20.77]], "relaxed_positions_A": [[-4.06, -2.34, 7.03], [-6.09, -3.51, 8.4], [-6.09, -1.17, 9.74], [-4.06, -2.34, 12.2], [-6.08, -3.51, 13.57], [-6.08, -1.17, 14.94], [-4.03, -2.43, 17.23], [-6.04, -3.59, 18.6], [-6.12, -1.19, 19.76], [-6.09, 1.17, 7.03], [-8.11, -0.0, 8.4], [-8.11, 2.34, 9.74], [-6.08, 1.17, 12.2], [-8.11, 0.0, 13.57], [-8.11, 2.34, 14.94], [-6.04, 1.41, 17.48], [-8.19, -0.04, 18.6], [-8.82, 1.3, 20.98], [-2.03, 1.17, 7.03], [-4.06, -0.0, 8.4], [-4.06, 2.34, 9.74], [-2.03, 1.17, 12.2], [-4.06, 0.0, 13.57], [-4.06, 2.34, 14.94], [-2.1, 1.66, 17.9], [-4.06, 0.05, 18.72], [-4.78, 1.9, 20.99], [-4.06, 4.68, 7.03], [-6.09, 3.51, 8.4], [-6.09, 5.85, 9.74], [-4.06, 4.68, 12.2], [-6.08, 3.51, 13.57], [-6.08, 5.85, 14.94], [-4.05, 4.73, 17.38], [-5.99, 3.61, 18.9], [-5.73, 5.83, 20.86], [-8.11, 4.68, 7.03], [-0.0, -0.0, 8.4], [-8.11, -4.68, 9.74], [-8.11, 4.68, 12.2], [0.0, 0.0, 13.57], [-8.11, -4.68, 14.94], [-8.07, 4.56, 17.4], [-2.11, 10.48, 18.63], [-7.03, -5.44, 20.42], [-8.11, -2.34, 7.03], [-2.03, 3.51, 8.4], [-2.03, 5.85, 9.74], [-8.11, -2.34, 12.2], [-2.03, 3.51, 13.57], [-2.03, 5.85, 14.94], [-8.08, -2.33, 17.24], [-2.02, 4.2, 18.87], [-0.91, 4.39, 21.28], [-2.03, 8.2, 7.03], [-4.06, 7.02, 8.4], [-2.03, -1.17, 9.74], [-2.03, 8.2, 12.2], [-4.06, 7.02, 13.57], [-2.03, -1.17, 14.94], [-1.99, 8.2, 17.31], [-3.96, 6.96, 18.68], [-2.11, -1.31, 20.17], [-5.9, 5.82, 33.28], [-3.88, 3.47, 32.36], [-6.92, 2.89, 31.52], [-5.91, 5.81, 30.33], [-3.88, 3.47, 29.28], [-6.92, 2.88, 28.28], [-5.91, 5.81, 27.22], [-3.91, 3.39, 26.24], [-6.92, 2.84, 25.12], [-5.7, 5.89, 24.15], [-3.87, 3.53, 23.31], [-7.1, 3.41, 22.01], [-4.89, 0.55, 33.28], [-2.86, -1.8, 32.36], [-5.91, -2.38, 31.52], [-4.9, 0.54, 30.33], [-2.87, -1.79, 29.28], [-5.91, -2.39, 28.28], [-4.89, 0.54, 27.22], [-2.9, -1.7, 26.16], [-5.89, -2.43, 25.19], [-4.91, 0.54, 23.84], [-2.91, -1.79, 23.13], [-5.98, -3.0, 22.01], [-1.85, 9.33, 33.28], [-7.93, -0.04, 32.36], [-2.87, 6.4, 31.52], [-1.86, 9.32, 30.33], [-7.94, -0.04, 29.28], [-2.86, 6.4, 28.28], [-1.85, 9.32, 27.22], [-7.86, -0.01, 26.25], [-2.79, 6.51, 25.14], [-1.93, 9.2, 23.97], [-7.89, -0.13, 23.33], [-2.94, 6.5, 21.49], [-0.83, 4.06, 33.28], [-6.92, -5.31, 32.36], [-1.85, 1.13, 31.52], [-0.84, 4.05, 30.33], [-6.93, -5.31, 29.28], [-1.85, 1.13, 28.28], [-0.84, 4.05, 27.22], [-6.88, -5.33, 26.2], [-1.95, 1.07, 24.81], [-0.97, 4.09, 24.24], [-7.29, -5.45, 23.39], [-1.86, 1.53, 20.94]], "largest_force_eV_per_A": 0.031}, "notes_on_the_results": {"warnings": ["The joined cell has rearranged, moving an atom of Te in PdTe₂ by 2.2 Å, and another search could end elsewhere.", "The crystals have begun to react or mix, and the values include that. These atoms have lost at least half of their shortest bonds to their own crystal, and are bonded to the other: 1 Te of PdTe₂ (from Pd to Tb)."]}, "run_times": ["structure search with the learned potential PET-MAD and D3 (111 atoms): 216 s on 16 vCPUs (AMD EPYC).", "r²SCAN+rVV10 relaxation of a slab in our DFT code, 5 runs (48 to 111 atoms): 45 to 450 s each on 16 vCPUs (AMD EPYC).", "r²SCAN+rVV10 single point of a slab in our DFT code, 5 runs (48 to 111 atoms): 70 to 601 s each on 16 vCPUs (AMD EPYC)."]}